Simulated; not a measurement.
{"formula": "Ti2Al", "space_group": "Pnma", "property": "plasma frequency and Fermi velocity", "method": {"name": "r²SCAN", "program": "The DFT code and BoltzTraP2 26.3.1", "known_error": "In our tests on 28 metals, its plasma frequencies missed the measured ones by 13% in the median and were mostly too high, most of all in the magnets Fe and FeSn, at 1.7 and 2.6 times the measured."}, "notes": ["BoltzTraP2 interpolated the bands from 472 irreducible k-points. The sums over the Fermi surface are at 300 K, without spin–orbit coupling. The plasma frequency is Drude's, unscreened. All electrons are taken to have one mean free path λ, which isn't calculated. Correlations that make electrons heavier are left out.", "These are the figures of the magnetic order that is given, and can change much with that order."], "caution": "The crystal's structure or ground state is in some doubt; see the notes after the results.", "values": {"plasma_frequency_eV": 1.78, "rms_fermi_velocity_1e5_m_per_s": 2.01, "resistivity_times_mean_free_path_1e-16_ohm_m2": 32.1, "lowest_plasma_frequency_eV": 1.41, "highest_plasma_frequency_eV": 2.01, "resistivity_times_mean_free_path_along_best_axis_1e-16_ohm_m2": 27.2, "resistivity_times_mean_free_path_along_worst_axis_1e-16_ohm_m2": 42.6}, "structure": {"cell": {"a": 5.177, "b": 4.542, "c": 8.495}, "sites": [["Ti", "4c", 0.1189, 0.25, 0.1853], ["Ti", "4c", 0.1798, 0.25, 0.5153], ["Al", "4c", 0.1907, 0.25, 0.8416]], "relaxed_in": "r²SCAN", "starting_structure": "a calculated one from the Alexandria database"}, "ground_state": {"method": "r²SCAN", "program": "dft", "energy_above_hull_meV_per_atom": 9, "magnetic_order": "antiferromagnetic"}, "notes_on_the_results": {"notes": ["The plasma frequency is 2.01 eV along a, 1.88 along b and 1.41 along c, with a root mean square of 1.78. On their own k-mesh, these sums have 0.50 states per eV and atom at the Fermi level.", "The resistivity times λ is 27.2 × 10⁻¹⁶ Ω m² along a, 30.3 along b and 42.6 along c, with a harmonic mean of 32.1.", "The remaining notes are on the crystal's structure and ground state.", "Only some starts reach its moments, and DFT often gives such a metal moments that the real one lacks, so this one's may not be real."]}, "run_times": {"this_property": ["r²SCAN single point with band energies, 5 runs (12 atoms, 432 k-points, spin-polarised): from 19 s (bands at 80 k-points) to 86 s (bands at 320 k-points) on 16 vCPUs, summing to 5.4 min.", "BoltzTraP2, band interpolation and Boltzmann transport, 3 runs (12 atoms, 20 bands): from 4 s (80 irreducible k-points) to 5 s (472 irreducible k-points) on 4 vCPUs (AMD EPYC), summing to 13 s.", "Together these used 87 vCPU-minutes."]}}